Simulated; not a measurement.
{"material": "monolayer WS₂ on TiN(110)", "family": "contacts to monolayer semiconductors", "design": {"channel": "WS2", "contact": "TiN", "face": "(110)"}, "system": "monolayer WS₂ on TiN(110)", "channel": "WS₂", "contact": "TiN", "contact_structure": "rock salt", "contact_face": "(110)", "method": "One unstrained sheet on a slab of the contact, relaxed in r²SCAN+rVV10 by our DFT code, with 0.1 eV of Gaussian smearing, from a structure that the learned potential PET-MAD had chosen and relaxed. The free sheet's HSE06 band edges, with spin–orbit shifts from r²SCAN in VASP, are placed by the electrostatic potential at the sheet's innermost atoms. The values are the cells' weighted mean.", "check_against_measurements": {"summary": "Against published spectra of 18 monolayers on clean conductors (such as those of Bruix et al.), hole barriers were 0.20 eV off (root mean square, and 0.64 at worst), and the change from one channel to another 0.13 eV off, while three monolayer transistors' electron barriers (Xing et al. and Liu et al.) were 0.16 to 0.63 eV under the calculated ones. The change from one contact to another is much less sure: in those spectra it was 0.23 eV off, no better than predicting no change (0.20), and in devices, mostly of thicker flakes that were calculated as one sheet, it was 0.34 eV off against 0.42, a gain that rests on one laboratory's series, with only 5 of 14 large calculated changes measured at half their size or more. One more measured contact gave no result, as its relaxation didn't settle. A later comparison, with one spectrum each of MoSSe, WSSe, PtTe₂, phosphorene, arsenene and PbI₂ (such as that of Sakano et al.), was worse: their hole barriers were 0.38 eV off (0.73 for phosphorene), and a change of channel 0.41 eV, against 0.73 for predicting none. Beyond those, only the dichalcogenides of Mo and W, PtSe₂, InSe and GaSe were compared. The other properties, the metallic compounds and most of the other contacts weren't.", "properties": {"electron barrier": {"bar": "missed, with an error of 0.23 eV in a change of contact in spectra, against 0.20 for predicting no change, though it met the bar in devices and, over all the spectra, for a change of channel", "least_change_taken_as_resolved": "0.45 eV"}, "hole barrier": {"bar": "missed, with an error of 0.23 eV in a change of contact in spectra, against 0.20 for predicting no change, though it met the bar in devices and, over all the spectra, for a change of channel", "least_change_taken_as_resolved": "0.45 eV"}}, "failed": {"a barrier's change between two contacts, against spectra": "an error in a change of 0.23 eV, against a bar of 0.40 and 0.20 for predicting no change, though it beat that against devices"}}, "limits": "This is an ideal, clean and static contact to an undoped sheet, unlike a metal that is evaporated straight onto one. The free sheet's edges are moved rigidly, which leaves out the contact's screening of the gap and the mixing of their states. Barriers read from transistors can be far lower. Only pure Fe, Co and Ni have spin, and no charge density wave is looked for, though a contact's free top layer can relax into one. The sheet can shift one thin slab's work function by up to about 0.3 eV.", "caution": "Some of these results are doubtful; see the notes after them.", "definitions": "The electron barrier is the sheet's conduction edge less the Fermi level, and the hole barrier the Fermi level less its valence edge. The spacing is between the two facing planes of atoms. The work of separation parts the two without letting either relax.", "free_sheet": {"structure": "2H", "lattice_A": [3.17, 3.17], "ionisation_energy_eV": 5.89, "electron_affinity_eV": 3.823}, "values": {"electron_barrier_eV": 0.318, "hole_barrier_eV": 1.748, "work_function_of_slab_underside_eV": 3.07, "vacuum_level_change_on_adding_sheet_eV": 1.091, "rigid_work_of_separation_J_per_m2": 1.106, "spacing_between_outer_planes_A": 2.548}, "cells": [{"contact_thickness": "6 planes", "contact_strains": [-0.0075, -0.0276], "area_A2": 121.8, "weight": 0.5, "values": {"electron_barrier_eV": 0.308, "hole_barrier_eV": 1.758, "work_function_of_slab_underside_eV": 3.011, "vacuum_level_change_on_adding_sheet_eV": 1.138, "rigid_work_of_separation_J_per_m2": 1.099, "spacing_between_outer_planes_A": 2.552}, "largest_force_eV_per_A": 0.028, "structure_from_learned_potential": {"cell_A": [[-1.585, 8.235, 0.0], [-14.263, -2.745, 0.0], [0.0, 0.0, 27.239]], "symbols": ["W", "S", "S", "W", "S", "S", "W", "S", "S", "W", "S", "S", "W", "S", "S", "W", "S", "S", "W", "S", "S", "W", "S", "S", "W", "S", "S", "W", "S", "S", "W", "S", "S", "W", "S", "S", "W", "S", "S", "W", "S", "S", "Ti", "Ti", "Ti", "Ti", "Ti", "Ti", "Ti", "Ti", "Ti", "Ti", "N", "N", "N", "N", "N", "N", "N", "N", "N", "N", "Ti", "Ti", "Ti", "Ti", "Ti", "Ti", "Ti", "Ti", "Ti", "Ti", "N", "N", "N", "N", "N", "N", "N", "N", "N", "N", "Ti", "Ti", "Ti", "Ti", "Ti", "Ti", "Ti", "Ti", "Ti", "Ti", "N", "N", "N", "N", "N", "N", "N", "N", "N", "N", "Ti", "Ti", "Ti", "Ti", "Ti", "Ti", "Ti", "Ti", "Ti", "Ti", "N", "N", "N", "N", "N", "N", "N", "N", "N", "N", "Ti", "Ti", "Ti", "Ti", "Ti", "Ti", "Ti", "Ti", "Ti", "Ti", "N", "N", "N", "N", "N", "N", "N", "N", "N", "N", "Ti", "Ti", "Ti", "Ti", "Ti", "Ti", "Ti", "Ti", "Ti", "Ti", "N", "N", "N", "N", "N", "N", "N", "N", "N", "N"], "positions_A": [[-14.524, 6.735, 18.629], [-14.528, 8.543, 20.239], [-14.545, 8.603, 17.121], [-16.11, 9.475, 18.684], [-16.07, 11.31, 20.239], [-16.083, 11.272, 17.123], [-11.352, 6.735, 18.652], [-11.328, 8.561, 20.227], [-11.39, 8.56, 17.125], [-12.939, 9.471, 18.683], [-12.892, 11.33, 20.194], [-12.931, 11.236, 17.055], [-14.497, 12.21, 18.63], [-14.524, 14.044, 20.195], [-14.516, 14.059, 17.054], [-8.173, 6.724, 18.664], [-8.155, 8.576, 20.191], [-8.18, 8.498, 17.087], [-9.761, 9.462, 18.618], [-9.75, 11.315, 20.139], [-9.759, 11.243, 16.962], [-11.334, 12.216, 18.57], [-11.348, 14.017, 20.192], [-11.346, 14.112, 17.058], [-4.991, 6.72, 18.675], [-5.005, 8.582, 20.183], [-4.988, 8.476, 17.042], [-6.583, 9.466, 18.578], [-6.618, 11.292, 20.145], [-6.584, 11.307, 16.963], [-8.178, 12.217, 18.563], [-8.175, 14.005, 20.205], [-8.158, 14.117, 17.099], [-1.814, 6.717, 18.672], [-1.849, 8.575, 20.192], [-1.824, 8.514, 17.044], [-3.424, 9.473, 18.594], [-3.455, 11.281, 20.2], [-3.426, 11.35, 17.047], [-5.013, 12.216, 18.627], [-4.996, 14.024, 20.234], [-4.976, 14.066, 17.137], [-0.808, 4.087, 14.462], [-0.022, 0.019, 14.438], [-3.67, 3.538, 14.47], [-2.922, -0.517, 14.468], [-6.494, 3.026, 14.481], [-5.705, -1.11, 14.582], [-9.318, 2.502, 14.451], [-8.495, -1.684, 14.455], [-12.188, 1.932, 14.456], [-11.399, -2.216, 14.436], [-11.779, -0.158, 14.476], [-12.608, 3.977, 14.468], [-0.392, 2.064, 14.47], [-1.221, 6.196, 14.472], [-3.258, 1.546, 14.453], [-4.074, 5.626, 14.451], [-6.093, 0.997, 14.449], [-6.9, 5.035, 14.446], [-8.92, 0.394, 14.465], [-9.739, 4.494, 14.454], [-14.045, 3.696, 13.131], [-13.218, -0.407, 13.125], [-2.642, 5.904, 13.137], [-1.826, 1.788, 13.104], [-5.482, 5.361, 13.115], [-4.684, 1.228, 13.1], [-8.314, 4.803, 13.093], [-7.51, 0.672, 13.122], [-11.175, 4.243, 13.108], [-10.353, 0.13, 13.136], [-10.771, 2.185, 13.082], [-11.553, 6.303, 13.089], [-13.627, 1.644, 13.092], [-14.422, 5.76, 13.086], [-2.221, 3.846, 13.078], [-3.028, 7.962, 13.09], [-5.073, 3.294, 13.06], [-5.878, 7.41, 13.074], [-7.918, 2.736, 13.06], [-8.698, 6.855, 13.07], [-11.41, -2.196, 11.545], [-12.203, 1.921, 11.545], [0.0, 0.0, 11.545], [-0.792, 4.117, 11.545], [-2.853, -0.549, 11.545], [-3.645, 3.568, 11.545], [-5.705, -1.098, 11.545], [-6.498, 3.019, 11.545], [-8.558, -1.647, 11.545], [-9.35, 2.47, 11.545], [-9.746, 4.529, 11.516], [-8.954, 0.412, 11.516], [-12.599, 3.98, 11.516], [-11.807, -0.137, 11.516], [-1.189, 6.176, 11.516], [-0.396, 2.059, 11.516], [-4.041, 5.627, 11.516], [-3.249, 1.51, 11.516], [-6.894, 5.078, 11.516], [-6.101, 0.961, 11.516], [-10.38, 0.137, 9.982], [-11.173, 4.255, 9.982], [-13.233, -0.412, 9.982], [-14.025, 3.706, 9.982], [-1.822, 1.784, 9.982], [-2.615, 5.902, 9.982], [-4.675, 1.235, 9.982], [-5.468, 5.353, 9.982], [-7.528, 0.686, 9.982], [-8.32, 4.804, 9.982], [-7.132, -1.372, 10.022], [-7.924, 2.745, 10.022], [-9.984, -1.921, 10.022], [-10.776, 2.196, 10.022], [-12.837, -2.47, 10.022], [-13.629, 1.647, 10.022], [-1.426, -0.274, 10.022], [-2.219, 3.843, 10.022], [-4.279, -0.824, 10.022], [-5.071, 3.294, 10.022], [-9.35, 2.47, 8.427], [-10.142, 6.588, 8.427], [-12.203, 1.921, 8.427], [-12.995, 6.039, 8.427], [-0.792, 4.117, 8.427], [-1.585, 8.235, 8.427], [-3.645, 3.568, 8.427], [-4.437, 7.686, 8.427], [-6.498, 3.019, 8.427], [-7.29, 7.137, 8.427], [-6.101, 0.961, 8.477], [-6.894, 5.078, 8.477], [-8.954, 0.412, 8.477], [-9.746, 4.529, 8.477], [-11.807, -0.137, 8.477], [-12.599, 3.98, 8.477], [-0.396, 2.059, 8.477], [-1.189, 6.176, 8.477], [-3.249, 1.51, 8.477], [-4.041, 5.627, 8.477], [-8.32, 4.804, 7.154], [-7.528, 0.686, 7.154], [-11.173, 4.255, 7.154], [-10.38, 0.137, 7.154], [-14.025, 3.706, 7.154], [-13.233, -0.412, 7.154], [-2.615, 5.902, 7.154], [-1.822, 1.784, 7.154], [-5.468, 5.353, 7.154], [-4.675, 1.235, 7.154], [-5.071, 3.294, 7.0], [-5.864, 7.411, 7.0], [-7.924, 2.745, 7.0], [-8.716, 6.862, 7.0], [-10.776, 2.196, 7.0], [-11.569, 6.313, 7.0], [-13.629, 1.647, 7.0], [-14.421, 5.764, 7.0], [-2.219, 3.843, 7.0], [-3.011, 7.96, 7.0]]}, "structure_after_dft": {"cell_A": [[-1.585, 8.235, 0.0], [-14.263, -2.745, 0.0], [0.0, 0.0, 27.239]], "symbols": ["W", "S", "S", "W", "S", "S", "W", "S", "S", "W", "S", "S", "W", "S", "S", "W", "S", "S", "W", "S", "S", "W", "S", "S", "W", "S", "S", "W", "S", "S", "W", "S", "S", "W", "S", "S", "W", "S", "S", "W", "S", "S", "Ti", "Ti", "Ti", "Ti", "Ti", "Ti", "Ti", "Ti", "Ti", "Ti", "N", "N", "N", "N", "N", "N", "N", "N", "N", "N", "Ti", "Ti", "Ti", "Ti", "Ti", "Ti", "Ti", "Ti", "Ti", "Ti", "N", "N", "N", "N", "N", "N", "N", "N", "N", "N", "Ti", "Ti", "Ti", "Ti", "Ti", "Ti", "Ti", "Ti", "Ti", "Ti", "N", "N", "N", "N", "N", "N", "N", "N", "N", "N", "Ti", "Ti", "Ti", "Ti", "Ti", "Ti", "Ti", "Ti", "Ti", "Ti", "N", "N", "N", "N", "N", "N", "N", "N", "N", "N", "Ti", "Ti", "Ti", "Ti", "Ti", "Ti", "Ti", "Ti", "Ti", "Ti", "N", "N", "N", "N", "N", "N", "N", "N", "N", "N", "Ti", "Ti", "Ti", "Ti", "Ti", "Ti", "Ti", "Ti", "Ti", "Ti", "N", "N", "N", "N", "N", "N", "N", "N", "N", "N"], "positions_A": [[-14.54, 6.731, 18.634], [-14.55, 8.541, 20.231], [-14.55, 8.583, 17.091], [-16.119, 9.467, 18.657], [-16.096, 11.292, 20.224], [-16.084, 11.278, 17.089], [-11.377, 6.724, 18.66], [-11.338, 8.558, 20.216], [-11.425, 8.528, 17.096], [-12.957, 9.456, 18.67], [-12.91, 11.313, 20.18], [-12.975, 11.211, 17.011], [-14.518, 12.196, 18.632], [-14.55, 14.032, 20.198], [-14.537, 14.048, 17.057], [-8.187, 6.702, 18.628], [-8.164, 8.561, 20.136], [-8.224, 8.465, 17.025], [-9.789, 9.436, 18.577], [-9.766, 11.301, 20.075], [-9.839, 11.209, 16.899], [-11.377, 12.191, 18.538], [-11.355, 13.996, 20.165], [-11.397, 14.1, 17.031], [-5.005, 6.691, 18.621], [-5.031, 8.561, 20.112], [-4.986, 8.44, 16.976], [-6.605, 9.429, 18.502], [-6.646, 11.276, 20.042], [-6.612, 11.286, 16.886], [-8.218, 12.217, 18.488], [-8.183, 13.977, 20.15], [-8.187, 14.118, 17.022], [-1.83, 6.705, 18.65], [-1.89, 8.566, 20.164], [-1.822, 8.498, 17.025], [-3.44, 9.468, 18.546], [-3.484, 11.273, 20.145], [-3.417, 11.351, 16.978], [-5.02, 12.215, 18.56], [-5.016, 13.998, 20.19], [-4.967, 14.075, 17.076], [-0.803, 4.073, 14.472], [-0.024, 0.037, 14.47], [-3.651, 3.522, 14.462], [-2.89, -0.463, 14.481], [-6.479, 3.008, 14.449], [-5.702, -1.079, 14.482], [-9.327, 2.499, 14.46], [-8.531, -1.687, 14.477], [-12.196, 1.951, 14.474], [-11.409, -2.205, 14.471], [-11.785, -0.14, 14.48], [-12.61, 3.972, 14.469], [-0.392, 2.071, 14.482], [-1.216, 6.181, 14.463], [-3.25, 1.546, 14.47], [-4.063, 5.608, 14.45], [-6.086, 0.99, 14.45], [-6.894, 5.03, 14.438], [-8.927, 0.415, 14.468], [-9.741, 4.495, 14.456], [-14.051, 3.704, 13.148], [-13.217, -0.408, 13.136], [-2.641, 5.914, 13.158], [-1.821, 1.784, 13.094], [-5.468, 5.375, 13.136], [-4.677, 1.226, 13.084], [-8.31, 4.815, 13.115], [-7.519, 0.67, 13.124], [-11.176, 4.256, 13.12], [-10.358, 0.129, 13.152], [-10.777, 2.194, 13.085], [-11.565, 6.31, 13.093], [-13.628, 1.653, 13.092], [-14.423, 5.762, 13.09], [-2.216, 3.851, 13.078], [-3.018, 7.959, 13.087], [-5.068, 3.298, 13.063], [-5.872, 7.411, 13.086], [-7.919, 2.743, 13.069], [-8.711, 6.858, 13.089], [-11.41, -2.196, 11.572], [-12.203, 1.921, 11.572], [0.0, 0.0, 11.572], [-0.792, 4.117, 11.572], [-2.853, -0.549, 11.572], [-3.645, 3.568, 11.572], [-5.705, -1.098, 11.572], [-6.498, 3.019, 11.572], [-8.558, -1.647, 11.572], [-9.35, 2.47, 11.572], [-9.746, 4.529, 11.528], [-8.954, 0.412, 11.528], [-12.599, 3.98, 11.528], [-11.807, -0.137, 11.528], [-1.189, 6.176, 11.528], [-0.396, 2.059, 11.528], [-4.041, 5.627, 11.528], [-3.249, 1.51, 11.528], [-6.894, 5.078, 11.528], [-6.101, 0.961, 11.528], [-10.38, 0.137, 10.008], [-11.173, 4.255, 10.008], [-13.233, -0.412, 10.008], [-14.025, 3.706, 10.008], [-1.822, 1.784, 10.008], [-2.615, 5.902, 10.008], [-4.675, 1.235, 10.008], [-5.468, 5.353, 10.008], [-7.528, 0.686, 10.008], [-8.32, 4.804, 10.008], [-7.132, -1.372, 10.035], [-7.924, 2.745, 10.035], [-9.984, -1.921, 10.035], [-10.776, 2.196, 10.035], [-12.837, -2.47, 10.035], [-13.629, 1.647, 10.035], [-1.426, -0.274, 10.035], [-2.219, 3.843, 10.035], [-4.279, -0.824, 10.035], [-5.071, 3.294, 10.035], [-9.35, 2.47, 8.435], [-10.142, 6.588, 8.435], [-12.203, 1.921, 8.435], [-12.995, 6.039, 8.435], [-0.792, 4.117, 8.435], [-1.585, 8.235, 8.435], [-3.645, 3.568, 8.435], [-4.437, 7.686, 8.435], [-6.498, 3.019, 8.435], [-7.29, 7.137, 8.435], [-6.101, 0.961, 8.503], [-6.894, 5.078, 8.503], [-8.954, 0.412, 8.503], [-9.746, 4.529, 8.503], [-11.807, -0.137, 8.503], [-12.599, 3.98, 8.503], [-0.396, 2.059, 8.503], [-1.189, 6.176, 8.503], [-3.249, 1.51, 8.503], [-4.041, 5.627, 8.503], [-8.32, 4.804, 7.164], [-7.528, 0.686, 7.164], [-11.173, 4.255, 7.164], [-10.38, 0.137, 7.164], [-14.025, 3.706, 7.164], [-13.233, -0.412, 7.164], [-2.615, 5.902, 7.164], [-1.822, 1.784, 7.164], [-5.468, 5.353, 7.164], [-4.675, 1.235, 7.164], [-5.071, 3.294, 7.034], [-5.864, 7.411, 7.034], [-7.924, 2.745, 7.034], [-8.716, 6.862, 7.034], [-10.776, 2.196, 7.034], [-11.569, 6.313, 7.034], [-13.629, 1.647, 7.034], [-14.421, 5.764, 7.034], [-2.219, 3.843, 7.034], [-3.011, 7.96, 7.034]]}}, {"contact_thickness": "7 planes", "contact_strains": [-0.0075, -0.0276], "area_A2": 121.8, "weight": 0.5, "values": {"electron_barrier_eV": 0.329, "hole_barrier_eV": 1.738, "work_function_of_slab_underside_eV": 3.128, "vacuum_level_change_on_adding_sheet_eV": 1.044, "rigid_work_of_separation_J_per_m2": 1.113, "spacing_between_outer_planes_A": 2.543}, "largest_force_eV_per_A": 0.018, "structure_from_learned_potential": {"cell_A": [[-1.585, 8.235, 0.0], [-14.263, -2.745, 0.0], [0.0, 0.0, 28.768]], "symbols": ["W", "S", "S", "W", "S", "S", "W", "S", "S", "W", "S", "S", "W", "S", "S", "W", "S", "S", "W", "S", "S", "W", "S", "S", "W", "S", "S", "W", "S", "S", "W", "S", "S", "W", "S", "S", "W", "S", "S", "W", "S", "S", "Ti", "Ti", "Ti", "Ti", "Ti", "Ti", "Ti", "Ti", "Ti", "Ti", "N", "N", "N", "N", "N", "N", "N", "N", "N", "N", "Ti", "Ti", "Ti", "Ti", "Ti", "Ti", "Ti", "Ti", "Ti", "Ti", "N", "N", "N", "N", "N", "N", "N", "N", "N", "N", "Ti", "Ti", "Ti", "Ti", "Ti", "Ti", "Ti", "Ti", "Ti", "Ti", "N", "N", "N", "N", "N", "N", "N", "N", "N", "N", "Ti", "Ti", "Ti", "Ti", "Ti", "Ti", "Ti", "Ti", "Ti", "Ti", "N", "N", "N", "N", "N", "N", "N", "N", "N", "N", "Ti", "Ti", "Ti", "Ti", "Ti", "Ti", "Ti", "Ti", "Ti", "Ti", "N", "N", "N", "N", "N", "N", "N", "N", "N", "N", "Ti", "Ti", "Ti", "Ti", "Ti", "Ti", "Ti", "Ti", "Ti", "Ti", "N", "N", "N", "N", "N", "N", "N", "N", "N", "N", "Ti", "Ti", "Ti", "Ti", "Ti", "Ti", "Ti", "Ti", "Ti", "Ti", "N", "N", "N", "N", "N", "N", "N", "N", "N", "N"], "positions_A": [[-19.23, 3.968, 20.203], [-19.246, 5.829, 21.712], [-19.226, 5.724, 18.57], [-20.822, 6.714, 20.104], [-20.859, 8.54, 21.673], [-20.823, 8.555, 18.49], [-16.053, 3.965, 20.2], [-16.087, 5.822, 21.721], [-16.063, 5.763, 18.573], [-17.663, 6.721, 20.124], [-17.695, 8.529, 21.73], [-17.666, 8.597, 18.579], [-19.253, 9.464, 20.156], [-19.235, 11.272, 21.763], [-19.215, 11.313, 18.664], [-12.889, 3.967, 20.157], [-12.914, 5.802, 21.722], [-12.909, 5.818, 18.581], [-14.5, 6.728, 20.158], [-14.503, 8.537, 21.768], [-14.522, 8.596, 18.65], [-16.087, 9.468, 20.213], [-16.046, 11.304, 21.767], [-16.061, 11.264, 18.649], [-9.725, 3.974, 20.094], [-9.738, 5.774, 21.718], [-9.737, 5.87, 18.584], [-11.328, 6.727, 20.178], [-11.302, 8.554, 21.752], [-11.366, 8.551, 18.652], [-12.915, 9.464, 20.209], [-12.868, 11.323, 21.719], [-12.908, 11.228, 18.58], [-6.57, 3.975, 20.09], [-6.567, 5.762, 21.732], [-6.549, 5.875, 18.625], [-8.149, 6.716, 20.191], [-8.132, 8.568, 21.717], [-8.154, 8.489, 18.612], [-9.736, 9.454, 20.142], [-9.727, 11.307, 21.663], [-9.735, 11.236, 18.485], [-0.806, 4.087, 15.988], [-0.02, 0.019, 15.966], [-3.671, 3.536, 15.996], [-2.925, -0.517, 15.994], [-6.496, 3.026, 16.012], [-5.708, -1.111, 16.121], [-9.319, 2.506, 15.979], [-8.491, -1.685, 15.984], [-12.187, 1.935, 15.983], [-11.397, -2.217, 15.964], [-11.779, -0.158, 16.001], [-12.607, 3.976, 15.995], [-0.391, 2.063, 15.996], [-1.219, 6.194, 15.999], [-3.258, 1.544, 15.978], [-4.073, 5.628, 15.978], [-6.095, 0.998, 15.974], [-6.901, 5.038, 15.972], [-8.92, 0.395, 15.99], [-9.739, 4.495, 15.98], [-14.043, 3.696, 14.651], [-13.217, -0.408, 14.646], [-2.642, 5.904, 14.659], [-1.825, 1.788, 14.624], [-5.483, 5.362, 14.636], [-4.685, 1.229, 14.62], [-8.314, 4.804, 14.611], [-7.51, 0.672, 14.643], [-11.174, 4.244, 14.626], [-10.352, 0.129, 14.658], [-10.771, 2.186, 14.61], [-11.552, 6.304, 14.618], [-13.627, 1.643, 14.621], [-14.421, 5.76, 14.616], [-2.221, 3.846, 14.609], [-3.028, 7.961, 14.62], [-5.074, 3.295, 14.59], [-5.881, 7.41, 14.604], [-7.918, 2.737, 14.589], [-8.698, 6.856, 14.598], [-11.41, -2.196, 13.075], [-12.203, 1.921, 13.075], [0.0, 0.0, 13.075], [-0.792, 4.117, 13.075], [-2.853, -0.549, 13.075], [-3.645, 3.568, 13.075], [-5.705, -1.098, 13.075], [-6.498, 3.019, 13.075], [-8.558, -1.647, 13.075], [-9.35, 2.47, 13.075], [-9.746, 4.529, 13.041], [-8.954, 0.412, 13.041], [-12.599, 3.98, 13.041], [-11.807, -0.137, 13.041], [-1.189, 6.176, 13.041], [-0.396, 2.059, 13.041], [-4.041, 5.627, 13.041], [-3.249, 1.51, 13.041], [-6.894, 5.078, 13.041], [-6.101, 0.961, 13.041], [-10.38, 0.137, 11.529], [-11.173, 4.255, 11.529], [-13.233, -0.412, 11.529], [-14.025, 3.706, 11.529], [-1.822, 1.784, 11.529], [-2.615, 5.902, 11.529], [-4.675, 1.235, 11.529], [-5.468, 5.353, 11.529], [-7.528, 0.686, 11.529], [-8.32, 4.804, 11.529], [-7.132, -1.372, 11.532], [-7.924, 2.745, 11.532], [-9.984, -1.921, 11.532], [-10.776, 2.196, 11.532], [-12.837, -2.47, 11.532], [-13.629, 1.647, 11.532], [-1.426, -0.274, 11.532], [-2.219, 3.843, 11.532], [-4.279, -0.824, 11.532], [-5.071, 3.294, 11.532], [-9.35, 2.47, 9.986], [-10.142, 6.588, 9.986], [-12.203, 1.921, 9.986], [-12.995, 6.039, 9.986], [-0.792, 4.117, 9.986], [-1.585, 8.235, 9.986], [-3.645, 3.568, 9.986], [-4.437, 7.686, 9.986], [-6.498, 3.019, 9.986], [-7.29, 7.137, 9.986], [-6.101, 0.961, 10.022], [-6.894, 5.078, 10.022], [-8.954, 0.412, 10.022], [-9.746, 4.529, 10.022], [-11.807, -0.137, 10.022], [-12.599, 3.98, 10.022], [-0.396, 2.059, 10.022], [-1.189, 6.176, 10.022], [-3.249, 1.51, 10.022], [-4.041, 5.627, 10.022], [-8.32, 4.804, 8.43], [-7.528, 0.686, 8.43], [-11.173, 4.255, 8.43], [-10.38, 0.137, 8.43], [-14.025, 3.706, 8.43], [-13.233, -0.412, 8.43], [-2.615, 5.902, 8.43], [-1.822, 1.784, 8.43], [-5.468, 5.353, 8.43], [-4.675, 1.235, 8.43], [-5.071, 3.294, 8.478], [-5.864, 7.411, 8.478], [-7.924, 2.745, 8.478], [-8.716, 6.862, 8.478], [-10.776, 2.196, 8.478], [-11.569, 6.313, 8.478], [-13.629, 1.647, 8.478], [-14.421, 5.764, 8.478], [-2.219, 3.843, 8.478], [-3.011, 7.96, 8.478], [-5.705, -1.098, 7.154], [-6.498, 3.019, 7.154], [-8.558, -1.647, 7.154], [-9.35, 2.47, 7.154], [-11.41, -2.196, 7.154], [-12.203, 1.921, 7.154], [0.0, 0.0, 7.154], [-0.792, 4.117, 7.154], [-2.853, -0.549, 7.154], [-3.645, 3.568, 7.154], [-4.041, 5.627, 7.0], [-3.249, 1.51, 7.0], [-6.894, 5.078, 7.0], [-6.101, 0.961, 7.0], [-9.746, 4.529, 7.0], [-8.954, 0.412, 7.0], [-12.599, 3.98, 7.0], [-11.807, -0.137, 7.0], [-1.189, 6.176, 7.0], [-0.396, 2.059, 7.0]]}, "structure_after_dft": {"cell_A": [[-1.585, 8.235, 0.0], [-14.263, -2.745, 0.0], [0.0, 0.0, 28.768]], "symbols": ["W", "S", "S", "W", "S", "S", "W", "S", "S", "W", "S", "S", "W", "S", "S", "W", "S", "S", "W", "S", "S", "W", "S", "S", "W", "S", "S", "W", "S", "S", "W", "S", "S", "W", "S", "S", "W", "S", "S", "W", "S", "S", "Ti", "Ti", "Ti", "Ti", "Ti", "Ti", "Ti", "Ti", "Ti", "Ti", "N", "N", "N", "N", "N", "N", "N", "N", "N", "N", "Ti", "Ti", "Ti", "Ti", "Ti", "Ti", "Ti", "Ti", "Ti", "Ti", "N", "N", "N", "N", "N", "N", "N", "N", "N", "N", "Ti", "Ti", "Ti", "Ti", "Ti", "Ti", "Ti", "Ti", "Ti", "Ti", "N", "N", "N", "N", "N", "N", "N", "N", "N", "N", "Ti", "Ti", "Ti", "Ti", "Ti", "Ti", "Ti", "Ti", "Ti", "Ti", "N", "N", "N", "N", "N", "N", "N", "N", "N", "N", "Ti", "Ti", "Ti", "Ti", "Ti", "Ti", "Ti", "Ti", "Ti", "Ti", "N", "N", "N", "N", "N", "N", "N", "N", "N", "N", "Ti", "Ti", "Ti", "Ti", "Ti", "Ti", "Ti", "Ti", "Ti", "Ti", "N", "N", "N", "N", "N", "N", "N", "N", "N", "N", "Ti", "Ti", "Ti", "Ti", "Ti", "Ti", "Ti", "Ti", "Ti", "Ti", "N", "N", "N", "N", "N", "N", "N", "N", "N", "N"], "positions_A": [[-19.252, 3.928, 20.14], [-19.281, 5.801, 21.629], [-19.232, 5.68, 18.494], [-20.854, 6.667, 20.018], [-20.895, 8.512, 21.559], [-20.856, 8.526, 18.398], [-16.077, 3.943, 20.17], [-16.138, 5.804, 21.684], [-16.07, 5.74, 18.545], [-17.688, 6.709, 20.067], [-17.733, 8.513, 21.666], [-17.665, 8.592, 18.497], [-19.268, 9.455, 20.081], [-19.264, 11.237, 21.711], [-19.213, 11.314, 18.596], [-12.92, 3.943, 20.148], [-12.949, 5.779, 21.716], [-12.939, 5.798, 18.575], [-14.525, 6.716, 20.156], [-14.533, 8.526, 21.752], [-14.536, 8.566, 18.61], [-16.102, 9.451, 20.178], [-16.079, 11.276, 21.744], [-16.071, 11.258, 18.605], [-9.78, 3.938, 20.049], [-9.754, 5.739, 21.68], [-9.797, 5.848, 18.545], [-11.361, 6.706, 20.178], [-11.32, 8.541, 21.731], [-11.412, 8.507, 18.612], [-12.942, 9.438, 20.186], [-12.894, 11.296, 21.693], [-12.965, 11.189, 18.519], [-6.614, 3.965, 20.002], [-6.583, 5.721, 21.669], [-6.582, 5.866, 18.538], [-8.17, 6.68, 20.146], [-8.15, 8.542, 21.65], [-8.204, 8.439, 18.537], [-9.773, 9.414, 20.087], [-9.752, 11.281, 21.583], [-9.822, 11.191, 18.406], [-0.803, 4.07, 16.008], [-0.025, 0.032, 16.001], [-3.654, 3.516, 15.998], [-2.894, -0.46, 16.015], [-6.48, 3.008, 15.986], [-5.709, -1.059, 16.022], [-9.325, 2.506, 15.993], [-8.528, -1.683, 16.01], [-12.196, 1.962, 16.009], [-11.407, -2.205, 16.001], [-11.782, -0.148, 15.992], [-12.608, 3.972, 15.982], [-0.393, 2.069, 15.995], [-1.218, 6.185, 15.979], [-3.253, 1.544, 15.984], [-4.065, 5.609, 15.968], [-6.087, 0.99, 15.963], [-6.895, 5.028, 15.955], [-8.926, 0.409, 15.98], [-9.74, 4.495, 15.97], [-14.051, 3.701, 14.655], [-13.218, -0.407, 14.64], [-2.643, 5.91, 14.672], [-1.823, 1.786, 14.589], [-5.472, 5.372, 14.65], [-4.677, 1.232, 14.576], [-8.308, 4.813, 14.621], [-7.521, 0.676, 14.621], [-11.174, 4.255, 14.619], [-10.359, 0.132, 14.66], [-10.777, 2.194, 14.612], [-11.562, 6.311, 14.619], [-13.628, 1.652, 14.62], [-14.423, 5.763, 14.616], [-2.215, 3.849, 14.608], [-3.021, 7.961, 14.614], [-5.069, 3.299, 14.589], [-5.874, 7.414, 14.614], [-7.919, 2.744, 14.594], [-8.709, 6.86, 14.616], [-11.41, -2.196, 13.095], [-12.203, 1.921, 13.095], [0.0, 0.0, 13.095], [-0.792, 4.117, 13.095], [-2.853, -0.549, 13.095], [-3.645, 3.568, 13.095], [-5.705, -1.098, 13.095], [-6.498, 3.019, 13.095], [-8.558, -1.647, 13.095], [-9.35, 2.47, 13.095], [-9.746, 4.529, 13.048], [-8.954, 0.412, 13.048], [-12.599, 3.98, 13.048], [-11.807, -0.137, 13.048], [-1.189, 6.176, 13.048], [-0.396, 2.059, 13.048], [-4.041, 5.627, 13.048], [-3.249, 1.51, 13.048], [-6.894, 5.078, 13.048], [-6.101, 0.961, 13.048], [-10.38, 0.137, 11.55], [-11.173, 4.255, 11.55], [-13.233, -0.412, 11.55], [-14.025, 3.706, 11.55], [-1.822, 1.784, 11.55], [-2.615, 5.902, 11.55], [-4.675, 1.235, 11.55], [-5.468, 5.353, 11.55], [-7.528, 0.686, 11.55], [-8.32, 4.804, 11.55], [-7.132, -1.372, 11.549], [-7.924, 2.745, 11.549], [-9.984, -1.921, 11.549], [-10.776, 2.196, 11.549], [-12.837, -2.47, 11.549], [-13.629, 1.647, 11.549], [-1.426, -0.274, 11.549], [-2.219, 3.843, 11.549], [-4.279, -0.824, 11.549], [-5.071, 3.294, 11.549], [-9.35, 2.47, 10.013], [-10.142, 6.588, 10.013], [-12.203, 1.921, 10.013], [-12.995, 6.039, 10.013], [-0.792, 4.117, 10.013], [-1.585, 8.235, 10.013], [-3.645, 3.568, 10.013], [-4.437, 7.686, 10.013], [-6.498, 3.019, 10.013], [-7.29, 7.137, 10.013], [-6.101, 0.961, 10.042], [-6.894, 5.078, 10.042], [-8.954, 0.412, 10.042], [-9.746, 4.529, 10.042], [-11.807, -0.137, 10.042], [-12.599, 3.98, 10.042], [-0.396, 2.059, 10.042], [-1.189, 6.176, 10.042], [-3.249, 1.51, 10.042], [-4.041, 5.627, 10.042], [-8.32, 4.804, 8.459], [-7.528, 0.686, 8.459], [-11.173, 4.255, 8.459], [-10.38, 0.137, 8.459], [-14.025, 3.706, 8.459], [-13.233, -0.412, 8.459], [-2.615, 5.902, 8.459], [-1.822, 1.784, 8.459], [-5.468, 5.353, 8.459], [-4.675, 1.235, 8.459], [-5.071, 3.294, 8.507], [-5.864, 7.411, 8.507], [-7.924, 2.745, 8.507], [-8.716, 6.862, 8.507], [-10.776, 2.196, 8.507], [-11.569, 6.313, 8.507], [-13.629, 1.647, 8.507], [-14.421, 5.764, 8.507], [-2.219, 3.843, 8.507], [-3.011, 7.96, 8.507], [-5.705, -1.098, 7.166], [-6.498, 3.019, 7.166], [-8.558, -1.647, 7.166], [-9.35, 2.47, 7.166], [-11.41, -2.196, 7.166], [-12.203, 1.921, 7.166], [0.0, 0.0, 7.166], [-0.792, 4.117, 7.166], [-2.853, -0.549, 7.166], [-3.645, 3.568, 7.166], [-4.041, 5.627, 7.042], [-3.249, 1.51, 7.042], [-6.894, 5.078, 7.042], [-6.101, 0.961, 7.042], [-9.746, 4.529, 7.042], [-8.954, 0.412, 7.042], [-12.599, 3.98, 7.042], [-11.807, -0.137, 7.042], [-1.189, 6.176, 7.042], [-0.396, 2.059, 7.042]]}}], "notes_on_the_results": {"notes": ["the sheet is chemically bound, by over 1 J/m², so mixed states may lie in its gap, and the barriers only say where the free sheet's edges would lie"]}, "run_times": ["starting structure from the learned potential PET-MAD, 2 runs (162 to 182 atoms): 132 to 133 s each on 16 vCPUs (AMD EPYC).", "r²SCAN+rVV10 relaxation in our DFT code, 2 runs (162 to 182 atoms): 1,379 to 2,247 s each on 60 vCPUs (Intel Xeon).", "r²SCAN+rVV10 single point in our DFT code, 2 runs (162 to 182 atoms): 181 to 248 s each on 60 vCPUs (AMD EPYC, Intel Xeon).", "r²SCAN+rVV10 single points on the whole and its two parts in our DFT code, 2 runs (162 to 182 atoms): 251 to 333 s each on 60 vCPUs (AMD EPYC, Intel Xeon)."]}